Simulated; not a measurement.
{"step": "Ni(CH2CHCH2)(Cp)* → Ni(CH2CCH2)(Cp)* + H*", "covered_by": "N(CH3)2*, 3 in the cell, or 2.6 a nm²", "abbreviations": {"Cp": "cyclopentadienyl, C5H5"}, "face": "NiSi₂(111)", "about": "Part of a network of reactions for the thermal atomic layer deposition of NiSi2 on itself. The slab was cut from the crystal at rev-vdW-DF2's lattice (a = 5.437 Å), and is 10.9 Å thick, with its lowest 50% of atoms held and Si outermost. In rev-vdW-DF2 it had the lowest surface energy of 18 endings of 9 low-index faces that aren't polar, each in its smallest cell, at chemical potentials midway between those of the film's equilibria with its two neighbouring solids. In rev-vdW-DF2's tests of this slab with Cl, CO and an adatom, a finer k-mesh than the energies' moved an energy of adsorption by up to 0.02 eV (2.5%), a wider cell (where the site was the same) by 0.009 eV (1.1%), and more held layers by 0.01 eV (1.2%), where the percentages are of those energies' mean size.", "method": "Plane-wave PAW DFT in our DFT code. rev-vdW-DF2 made the structures and vibrations, from starts that learned potentials proposed, and r²SCAN+rVV10, optB88-vdW and RPBE are single points on those structures. optB88-vdW is close kin to rev-vdW-DF2, so their agreement shows little. RPBE has no dispersion, so it binds large fragments too weakly, to the slab and to each other. A star marks what is adsorbed. Energies are electronic, with no zero-point energy unless they say so. PET-MAD ran with D3 dispersion. The slab is Ni36Si72, with its lowest 54 atoms held, in a cell of 1.15 nm² by 30 Å, with a dipole correction. Its k-mesh is 2×2 shifted for structures and 3×3 shifted for energies, which are extrapolated from a Gaussian smearing of 0.2 eV. Each energy had a search for lower electronic states. rev-vdW-DF2's also tested for a magnet, and the other methods have spin only where it found one. In a bond or a structure the slab's atoms are marked (s) and the layer's (l), and z is from the slab's highest atom under the layer alone. Atoms count as bonded within 1.22 times the sum of their covalent radii plus 0.1 Å, and hollows of different stacking aren't told apart. Wavenumbers are with the slab held still, so by the reduced mass the stretch of a bond to one of its atoms is too low, by up to about half where that atom is much the lighter. The layer is held still too, so the stretch of a heavy atom's bond to one of its light atoms can be several times too low. The layer's copies are spectators, and whatever the equation names is added to them. Every structure has that same count, which stay whole on the slab but are arranged anew, and its energy is taken against the layer alone, as its own search arranged it, which needn't be the lowest way. What is added can squeeze the spectators into the rest of a small cell, which can cost more than on a wide face at this coverage. Only a metal atom that is added, bare or in a complex, may bond to spectators, and not if one of its ligands is their like. Any other bond to one counts as another species, and so as another step. Whether such a layer would form, or last at a process's temperature, isn't tested here. Each reactant and product is at its lowest found, in a cell of its own with the whole layer. But Ni(CH2CHCH2)(Cp)* was sought by landing the free molecule, so a lower form may lie behind a barrier. A path may pass through such a form, and the values still count from the given one.", "the_layer_alone_in_rev-vdW-DF2": {"copies_by_their_bonds": {"N to 1 Si": 3}}, "search": "The learned potential PET-MAD began 18 scans and 40 guesses with the bonds half made, tried tops in 64 further arrangements of the spectators, and refined the lowest. DFT tried 3 of its lowest paths, and a lower one may exist. Moves between sites, of the spectators too, are taken to be faster than the step.", "known_errors": ["Against 15 barriers of small molecules on Ru, Rh, Ir and NiAl, derived from measurements (three are those of functionals that match molecular beams, one of them RPBE), the mean absolute error was 0.41 eV (46% of the mean size) in rev-vdW-DF2, 0.50 (55%) in r²SCAN+rVV10, 0.35 (39%) in optB88-vdW and 0.16 (18%) in RPBE. On average rev-vdW-DF2 put the 7 from the gas 0.56 eV (77%) too low, the 5 splittings on the surface 0.29 eV (31%) too low and the 3 recombinations 0.28 eV (22%) too high. In rev-vdW-DF2, 29 differences between them of over 0.2 eV (0.87 on average) were 58% off, and 86% had the right sign. So rev-vdW-DF2 missed our pass mark (0.2 eV and 25%, with differences under 50% off and 85% right in sign). RPBE met it. Trends between faces are barely tested. No measured case had a halogen, a precursor or a large ligand, or was on Mo or a silicide.", "In all 26 whole reactions that were checked against tabulated enthalpies (of metal halides, carbonyls and RuO₄), all four methods put the way from the gaseous precursor to the film too far uphill, by a mean 1.6 to 1.9 eV a molecule (47% to 57% of the mean size). Their spread doesn't show this error, and how it's shared among the steps is unknown.", "That check is of clean faces. Among spectators only two values were checked, water's binding among O on Ru and CO's barrier to burning among O on Rh (with 0.44 of a layer, against the measured 0.5), and the mean absolute error was 0.18 eV (20% of the mean size) in rev-vdW-DF2, 0.33 (37%) in r²SCAN+rVV10, 0.18 (21%) in optB88-vdW and 0.27 (30%) in RPBE. These are too few for a pass.", "A lower arrangement may exist. A fragment that is no step's reactant has seldom had such a start.", "It found one for 1 of the 2 that had none.", "In 14 random cases with no spin in the narrower cells, VASP's r²SCAN+rVV10 gave the saddles' heights over their two ends within 0.008 eV of this program's on average (1.0% of their mean size), and 0.04 eV at worst."], "outcome": "The top is a saddle that was converged on DFT's forces, with a negative curvature along its mode. DFT relaxations from its two sides gave the structures before and after it. Those could stop at 0.05 eV/Å, so either may be a shelf and no true minimum.", "top_above_the_reactants_eV": {"covered": {"rev-vdW-DF2": 1.68, "r²SCAN+rVV10": 1.88, "optB88-vdW": 1.73, "RPBE": 1.68, "range": "0.20 eV, 11% of their mean size (0.20 eV without RPBE)"}}, "top_above_the_free_molecule_eV": {"covered": {"rev-vdW-DF2": 0.41, "r²SCAN+rVV10": 0.43, "optB88-vdW": 0.24, "RPBE": 2.47, "range": "2.23 eV, 251% of their mean size (0.19 eV without RPBE)", "signs": "agree"}}, "entrance": "PET-MAD pressed the molecule through the layer onto the slab and lifted it off in several ways, and DFT relaxed only the highest point of the lowest one or two, with the height of its centre held and springs that keep its bonds from stretching far, which can raise it. A point whose layer then moved by over 0.8 Å is passed over, so the easiest way in may be lower. It lay 6.3 Å from the slab, and at -0.15 eV against the free molecule in rev-vdW-DF2. So no clear barrier over the gas was seen, but the potential may hide one further in. The layer moved by up to 0.5 Å in that relaxation, so a point further in may lie higher.", "rates": {"about": "By transition-state theory, at kT/h over the highest in free energy of the top and the two sides, with no tunnelling, diffusion or count of equivalent paths. Where two fragments meet, a constant is per site, and is to be multiplied by both coverages. The adsorbate's atoms vibrate harmonically on a rigid slab, with imaginary modes and those under 50 cm⁻¹ raised to that, which understates the entropy of what is loosely bound. They leave out the layer's own vibrations and the entropy of its arrangements. The products apart have no energy here, so no rise to them is counted.", "°C": [200, 300, 400], "forward": {"rev-vdW-DF2_zero_point_change_to_the_top_eV": -0.25, "rev-vdW-DF2_prefactor_over_the_top_at_300_°C_per_s": "3.5e+13", "log10_rate_constant_per_s": {"rev-vdW-DF2": [-1.8, 1.0, 2.9], "r²SCAN+rVV10": [-3.9, -0.8, 1.5], "optB88-vdW": [-2.3, 0.5, 2.6], "RPBE": [-1.8, 1.0, 3.0], "range": [2.1, 1.8, 1.5], "range_without_RPBE": [2.1, 1.8, 1.4]}}, "from_the_gas": {"about": "Of an ideal gas that is trapped at every collision, and then either leaves or takes this step, on 15 sites a nm². It assumes a free way to where the path begins, which may be a ready hole in the layer, so the real chance may be orders of magnitude lower.", "collisions_per_site_and_s_at_10_Pa": [6300.0, 5700.0, 5300.0], "log10_chance_per_collision_if_the_way_in_is_free": {"rev-vdW-DF2": [-7.5, -6.9, -6.5], "r²SCAN+rVV10": [-7.7, -7.1, -6.6], "optB88-vdW": [-5.7, -5.5, -5.2], "RPBE": [-29.4, -25.0, -21.9], "range": [23.7, 19.5, 16.7], "range_without_RPBE": [2.0, 1.6, 1.4]}}}, "in_rev-vdW-DF2": {"apart": {"Ni(CH2CHCH2)(Cp)*": "Ni to 1 Si; C to 1 Si"}, "along_the_path": {"before": {"eV_against_the_top_on_the_structures_mesh": -1.52, "parting_C5–H6_Å": 1.09, "bonded": "Ni to 1 Ni and 2 Si; C to 1 Si"}, "top": {"eV_against_the_top_on_the_structures_mesh": 0.0, "parting_C5–H6_Å": 1.73, "bonded": "Ni to 1 Ni and 2 Si; H to 1 Ni and 1 Si; C to 1 Si"}, "after": {"eV_against_the_top_on_the_structures_mesh": -0.25, "parting_C5–H6_Å": 2.4, "bonded": "Ni to 1 Ni and 2 Si; H to 1 Ni and 1 Si; C to 1 Si"}}, "at_the_top": {"bonds_to_the_slab_Å": {"Ni1–Si(s)": [2.35, 2.52], "Ni1–Ni(s)": [2.62], "H6–Ni(s)": [1.69], "H6–Si(s)": [1.78], "C7–Si(s)": [1.94]}, "own_bonds_Å": {"Ni1–C2": 2.14, "Ni1–C5": 1.91, "C2–C5": 1.37, "C5–C7": 1.49, "Ni1–C12": 2.1, "C10–C12": 1.45, "C12–C14": 1.44, "C14–C16": 1.41, "C10–C18": 1.39, "C16–C18": 1.42}, "bader_charge_e": -1.16, "bader_charges_e": {"Ni1": 0.25, "C2": -0.12, "C5": -0.23, "C7": -0.58, "C10": -0.07, "C12": -0.18, "C14": -0.12, "C16": -0.05, "C18": -0.05}, "work_function_eV": {"the_layer_alone": 3.94, "with_it": 4.04}, "wavenumbers_cm-1": "649i 49 76 90 94 112 128 147 156 173 208 247 274 306 348 513 569 578 595 625 695 709 717 803 805 814 828 834 855 869 893 980 982 989 1016 1034 1046 1109 1109 1123 1231 1308 1325 1342 1366 1395 1447 1473 2922 2972 2981 3057 3093 3099 3117 3132 3147", "to_the_nearest_spectators_Å": ["C2–H(l) 2.50", "H11–C(l) 2.61", "Ni1–H(l) 3.03"]}}, "notes": ["The clean face's top is no saddle.", "The two faces' tops are bound in unlike ways, so their difference includes a change of path.", "In RPBE the reactant lies above the free molecule at this structure, so barriers and rates from that state mean little there."], "run_times": ["a search for a fragment's layers with the learned potential PET-MAD (189 atoms): 6,676 s on 16 vCPUs (AMD EPYC).", "anneals by molecular dynamics, and relaxations with a learned potential, and not DFT (135 atoms): 94 s on one shared H100.", "relaxations with a learned potential, and not DFT (135 atoms): 1 s on one shared H100.", "rev-vdW-DF2 relaxation of a slab in our DFT code, 5 runs (135 atoms): 136 to 416 s each on 16 vCPUs (AMD EPYC).", "rev-vdW-DF2 single point on a slab in our DFT code, with a search for lower electronic states, 4 runs (135 to 154 atoms): 29 to 961 s each on 16 vCPUs (AMD EPYC, Intel Xeon).", "a search for a fragment's poses with the learned potential PET-MAD (127 atoms): 819 s on 16 vCPUs (AMD EPYC).", "a search for a step's saddles with the learned potential PET-MAD, 2 runs (127 to 154 atoms): 3,386 to 4,689 s each on 16 vCPUs (AMD EPYC, Intel Xeon).", "a search for a fragment's poses among spectators with the learned potential PET-MAD (154 atoms): 2,046 s on 16 vCPUs (AMD EPYC).", "rev-vdW-DF2 search for a saddle and its ends in our DFT code, with the learned potential PET-MAD choosing the steps (154 atoms): 4,272 s on 16 vCPUs (Intel Xeon).", "r²SCAN+rVV10 single point on a slab in our DFT code, with a search for lower electronic states, 2 runs (135 to 154 atoms): 175 to 184 s each on 16 vCPUs (AMD EPYC).", "optB88-vdW single point on a slab in our DFT code, with a search for lower electronic states, 2 runs (135 to 154 atoms): 90 to 252 s each on 16 vCPUs (AMD EPYC, Intel Xeon).", "RPBE single point on a slab in our DFT code, with a search for lower electronic states, 2 runs (135 to 154 atoms): 49 to 57 s each on 16 vCPUs (AMD EPYC).", "rev-vdW-DF2 force constants of an adsorbate by finite differences in our DFT code, 4 runs (154 atoms): 672 to 1,952 s each on 16 vCPUs (AMD EPYC, Intel Xeon)."]}